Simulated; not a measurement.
{"formula": "CaAgBi", "space_group": "P6_3mc", "property": "lattice thermal conductivity", "of": {"temperature_K": 600}, "method": {"name": "the phonons' Boltzmann equation with three-phonon, four-phonon and isotope scattering but none by electrons, and wave-like tunnelling between branches, on forces from r²SCAN+rVV10", "program": "The DFT code, phono3py 4.13 and FourPhonon 1.3, with our own scripts for the force constants", "known_error": "In our tests near 300 K, some in PBEsol, crystals that were too anharmonic for this method or had imaginary modes came out at 0.3 to 4 times the measured value."}, "notes": ["The crystal is taken as perfectly ordered, and any mixing of its elements on one kind of site, as in a solid solution, would usually lower the conductivity, and greatly if their masses differ widely.", "As calculated, the crystal has no gap, or one of under 0.1 eV. Heat that electrons carry, which is most of a good metal's, is left out, and so is their scattering of phonons.", "Wavevectors q are in the reciprocal axes of the conventional cell.", "The vibrations are calculated without spin–orbit coupling, which can shift them with such heavy atoms."], "caution": "Some of these results are doubtful; see the notes after them.", "structure": {"cell": {"a": 4.826, "c": 7.761}, "sites": [["Ca", "2a", 0, 0, 0], ["Ag", "2b", "1/3", "2/3", 0.1828], ["Bi", "2b", "1/3", "2/3", 0.7842]], "relaxed_in": "r²SCAN+rVV10", "starting_structure": "a calculated one from the Materials Project"}, "values": {"conductivity_W_per_m_K": null}, "ground_state": {"method": "r²SCAN+rVV10", "program": "dft", "energy_above_hull_meV_per_atom": 0, "magnetic_order": "none"}, "notes_on_the_results": {"notes": ["The conductivity isn't settled, since in displacements as large as thermal motion's at 600 K the cubic forces are 32.9% of the harmonic ones, and we trust force constants of the lattice at rest only up to 30%. Its phonons' widths are on average 6.2% of their frequencies. The fitted force constants give no imaginary phonon.", "The solution itself came to 0.86 W/(m K), as a mean over directions. That and the figures below may be far off, and count as no values. In our tests, crystals that were too anharmonic mostly came out at 0.4 to 0.9 times their measured conductivities, but CuI at 4 times. The force constants were fitted to the forces in 124 randomly displaced supercells, without the long-range forces of Born charges, for which the crystal's gap in r²SCAN+rVV10 is too narrow.", "By direction, the solution came to 0.84 W/(m K) in the plane of a and b, and 0.90 along c.", "The heat capacity is 1.58 MJ/(m³ K). In displacements as large as classical thermal motion's, the cubic forces are 33% of the harmonic ones. The strongest bonds set that figure, which says little of a loosely held atom. Over all the modes, most of which carry little heat, the phonons' widths are on average 6.2% of their frequencies, and would be 3.5% without four-phonon scattering. Four-phonon collisions make 24% of the scattering of those that carry the heat.", "Half of the heat is carried by phonons below 35 cm⁻¹, and nine tenths below 140, in a spectrum that reaches 207. Half is carried by free paths of over 9.7 nm, in modes that hold 1.2% of the heat capacity. Half is carried by phonons that are faster than 1.6 km/s, and half by those that live longer than 5.8 ps. These medians follow whichever modes still carry the heat, so more scattering can raise them.", "By frequency, in steps of 20 cm⁻¹ from zero, the shares of the heat are 25, 37, 18, 3, 4, 2, 1, 4 and 4%, with 2% above 180. By branch, counted from the lowest at each wavevector, the first 6 carry 28, 16, 30, 4, 4 and 1%, and the other 12 together 17%.", "These are the 8 modes with the largest shares of the heat on this mesh of 2,025 wavevectors, each with its number of equivalent wavevectors, its frequency, speed and lifetime, and their joint share: branch 3 at q = (1/15, 0, 0), ×6, 19 cm⁻¹, 3.5 km/s, 36 ps, 8.2%; branch 1 at q = (1/15, 0, 0), ×6, 9 cm⁻¹, 1.6 km/s, 95 ps, 4.5%; branch 3 at q = (1/15, 0, 1/9), ×12, 24 cm⁻¹, 3.3 km/s, 12 ps, 4.2%; branch 1 at q = (1/15, 0, 1/9), ×12, 13 cm⁻¹, 1.8 km/s, 28 ps, 2.9%; branch 3 at q = (1/15, 1/15, 0), ×6, 31 cm⁻¹, 3.1 km/s, 17 ps, 2.4%; branch 3 at q = (1/15, 1/15, 1/9), ×12, 35 cm⁻¹, 3.1 km/s, 8.3 ps, 2.1%; branch 2 at q = (1/15, 0, 0), ×6, 11 cm⁻¹, 2.0 km/s, 25 ps, 1.9%; branch 3 at q = (2/15, 0, 0), ×6, 36 cm⁻¹, 3.2 km/s, 12 ps, 1.6%. The modes nearest Γ also stand for the longer waves that the mesh misses, so their shares, and those of the lowest frequencies, depend on the mesh. The four-phonon rates are sampled at random, so the lifetime and share of a mode that is scattered mostly that way can be far off.", "It would be 33% higher without four-phonon scattering, the same with one isotope of each element, and 1% higher by relaxation times. Tunnelling between modes gives 12% of it, or 0.11 W/(m K), which is left out of the shares of the heat above. Our own correction for the longest sound waves, which phono3py's mesh samples poorly, gives 10% of the conductivity. In grains of 100 nm, whose walls scatter every phonon, it is 0.72 W/(m K), or 84% as much. Of the heat in those grains, tunnelling aside, half is carried below 38 cm⁻¹ and nine tenths below 148, and the lowest three branches carry 69%. With the bulk crystal's tunnelling, the conductivity within such a grain is 0.67 W/(m K) along a, 0.67 along b and 0.81 along c. Tunnelling isn't calculated again for the mean values without four-phonon scattering, with one isotope of each element and in grains, but is held at 0.11 W/(m K).", "By the fitted force constants, the lowest optical mode at Γ is 58 cm⁻¹, moving the atoms mostly perpendicular to c, with 60% of its kinetic energy on Bi and 40% on Ag; and the lowest mode of the waves that double the cell, at M, is 32 cm⁻¹, moving the atoms mostly perpendicular to c, with 52% of its kinetic energy on Bi and 39% on Ag. Under 40 cm⁻¹ the fit can be off by tens of cm⁻¹, and can hide a weak instability.", "At 600 K its phonons are strongly damped. Heat then also shifts their frequencies, which is left out, and can change the value by a third or more.", "A separate calculation of its harmonic spectrum, by frozen waves, found no imaginary mode at its own wavevectors.", "The remaining notes are on the crystal's structure and ground state.", "In r²SCAN+rVV10, a gap as narrow as this crystal's is often half the real one, or less."]}, "run_times": {"this_property": ["Drawing of randomly displaced supercells: 1 s on 4 vCPUs (AMD EPYC).", "r²SCAN+rVV10 single point, 128 runs: from 7 s (18 atoms, 3×3×3 k-mesh) to 48 s (30 atoms, 48 k-points) on 16 vCPUs (AMD EPYC), summing to 50 min.", "phono3py and FourPhonon, phonon Boltzmann transport with three-phonon scattering and randomly sampled four-phonon processes, after a fit of force constants to given forces (6 atoms, 2,025 three-phonon q-points): 2.9 min on 16 vCPUs (Intel Xeon).", "Together these used 14 vCPU-hours."]}}